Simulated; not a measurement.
{"formula": "TiPt2Zn2Ga", "space_group": "Pmc2_1", "property": "optical response and colour of a metal", "method": {"name": "r²SCAN", "program": "dft", "known_error": "In our tests on 21 metals, its reflectance near 633 nm missed the measured one by 4 percentage points in the median, but by 19 to 28 in copper, TiN and AuAl₂, and in an earlier test by 38 in VN."}, "notes": ["The spectrum is that of independent particles, without local fields or spin–orbit coupling. The free electrons' damping isn't calculated, but taken as 0.1 eV. The transitions between bands are smeared by 0.1 eV, and their lifetimes, which would smooth peaks and dips, are left out.", "A reflectance is a flat surface's at normal incidence, and the colour is that of its mirror reflection in daylight. They and ε are means over polarisations. The film is free-standing and has that mean ε, and the sunlight is AM1.5G. The sphere is far smaller than the wavelength, and a value for a range is a mean over photon energy. The dip is the lowest clear local minimum from 390 to 750 nm, and its place is only rough.", "The lowest plasmon is taken as the first energy at which ε₁ rises through zero with an ε₂ under 2, or under 5 if that zero is sharp. The strongest peak of energy loss can lie far higher. Over 8 eV ε₁ often grazes zero, so the plasmon can be many eV wide, and another zero could have counted. Its energy hasn't been tested against measurement."], "values": {"unscreened_plasma_energy_of_free_electrons_eV": 2.95, "least_unscreened_plasma_energy_over_polarisations_eV": 1.68, "polarisation_of_plasmon_and_onset": "along a", "lowest_plasmon_eV": 14.76, "interband_onset_eV": null, "reflectance_percent": {"450 nm": 54, "550 nm": 53, "633 nm": 51, "650 nm": 52}, "permittivity_at_633_nm": {"ε1": 5.1, "ε2": 20}, "dip_in_reflectance": {"wavelength_nm": 610, "reflectance_percent": 50}, "interband_ε2": {"0.5 eV": 65, "0.75 eV": 46, "1 eV": 28, "1.25 eV": 34, "1.5 eV": 28, "2 eV": 20, "3 eV": 18, "5 eV": 11}, "colour_CIELAB": {"L*": 77, "a*": -1, "b*": -2, "C*": 2}, "sunlight_absorbed_by_an_opaque_piece_percent": 43, "daylight_through_a_10_nm_film_percent": 20, "width_of_hyperbolic_range_eV": 0.0, "absorption_of_a_small_sphere_in_water_um2_per_um3": {"400 to 700 nm": 12, "700 to 1350 nm": 4.6}, "mean_interband_ε2_from_800_to_2500_nm": 40}, "structure": {"cell": {"a": 4.111, "b": 7.933, "c": 5.648}, "sites": [["Ti", "2a", 0, 0.101, 0], ["Pt", "2a", 0, 0.404, 0.1834], ["Pt", "2b", 0.5, 0.0747, 0.6927], ["Zn", "2a", 0, 0.2762, 0.5987], ["Zn", "2b", 0.5, 0.3982, 0.8639], ["Ga", "2b", 0.5, 0.2365, 0.3034]], "relaxed_in": "r²SCAN", "starting_structure": "a calculated one from the Alexandria database"}, "ground_state": {"method": "r²SCAN", "program": "dft", "energy_above_hull_meV_per_atom": 82, "magnetic_order": "none"}, "notes_on_the_results": {"notes": ["The free electrons' plasma energy is 2.95 eV (4.3 along a, 2.2 along b and 1.7 along c). The plasmon is given for light polarised along a, where the crystal conducts best. That polarisation's ε₁ first rises through zero at 1.75 eV, but with an ε₂ of 17 that is too damped to count as a plasmon. The lowest zero that is sharp, or has little loss, is the plasmon at 14.76 eV.", "Up to 8 eV, the mean ε₂ of the transitions between bands has a local peak of 71 at 0.6 eV. For light polarised along a, the ε₂ of the transitions between bands is already over 1 at 0.3 eV, the lowest energy that is looked at, so no onset is given. A clear window, in which it stays under 1 just above the plasmon, is looked for only where the plasmon lies under 5 eV.", "At 633 nm, depending on the polarisation, it reflects 45% along a, 52% along b and 54% along c, a contrast of 9 points.", "The absorption of a small sphere of it in water has no strong, clear peak between 0.5 and 5 eV, but rises to 50 μm² per μm³ by 5 eV. The sphere's plasmon needs ε₁ near −3.5 and a small ε₂.", "From 0.3 eV, the lowest energy that is looked at, to 1.90 eV, ε₁ is negative for one polarisation and positive for another, and that is the widest of several such stretches. But to count as hyperbolic it has to be larger in size than ε₂ in both, and no such range is 0.05 eV wide. Within that stretch it comes nearest at 0.34 eV, where ε is −84 + 90i along a, 15 + 71i along b and 54 + 57i along c."]}, "run_times": {"this_property": ["r²SCAN single point with independent-particle optics (12 atoms, 320 k-points, 160-point k-mesh for the optics, 172 bands, k·p interpolation between the k-points): 4.7 min on 4 vCPUs (Intel Xeon)."]}}